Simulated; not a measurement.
{"material": "amorphous SiO₂/largely crystalline HfO₂ with an oxide layer of 50% Dy and 50% Zr, at 10.9×10¹⁴ cations/cm²", "family": "thinner and thicker dipole layers between amorphous silica and largely crystalline hafnia", "design": {"dopant": "Dy", "codopant": "Zr", "share": 50, "cations": 12}, "added_cations_1e14_per_cm2": {"Dy": 5.44, "Zr": 5.44}, "method": "Learned potentials made this structure. NEP89 quenched the two films, and PET-MAD relaxed them, and then, with every mass set to 25 u, melted the middle of the stack at 5000 K, held it at 3200 K for 4.5 ps, cooled it to 1400 K in 9 ps and then to 100 K, and relaxed it. r²SCAN in our DFT code at 500 eV (PAW, Γ point, dipole correction) then relaxed it for up to 12 steps, towards 0.12 eV/Å. Atoms tagged 0 stayed where the potentials put them, and those tagged 2 moved as one body. The undoped stacks' and crystalline oxides' values were calculated beforehand in our DFT code, with the same PAW files. A threshold shift is the vacuum step of a blank, which is the same stack with a layer of HfO₂, less this stack's. The learned potential is poor for open 4f shells, so it melted Y in place of Dy, and only the DFT relaxation tells the two apart. There Dy is trivalent, with its 4f electrons held in the core, so their levels are left out of the gap. The blank's layer has as many cations as this one. What HSE06 adds to the blank is taken from a blank with eight. No cell was tested for whether bonds still join the silica to the hafnia.", "check_against_measurements": "At this dose the method failed its check. With La, Al and Y, mean shifts from the blank were 0.37 V off, where predicting no shift gives 0.29, though the three came out in the measured order. From the stack with no layer, which wasn't the check's zero, they were 0.20 V off. The measured values were interpolated or scaled from other doses, and the other elements and quantities are unchecked at this one. Measured with Dy alone, in other stacks: about −0.25 V from a 1 nm cap, of which an unknown share reached the interface (Van Elshocht et al., Journal of Vacuum Science and Technology B 27, 209, 2009). No measured shift was compared for Zr.", "limits": "There is no silicon channel, gate metal or fixed charge, and the layer was put at the interface by hand. The potentials have no explicit long-range electrostatics. PET-MAD's energies favour large dipoles more than r²SCAN's do, so it probably exaggerates differences between layers. The slab's free faces can set its gap. The melt's height is fixed by an assumed volume for each oxide, which the added thickness mostly repeats.", "note": "This is one small glass. Its step scatters from glass to glass by 0.6 to 1.2 V, depending on the layer, so only the mean of many is a prediction. A state's shares are as our DFT code divides it among the atoms, and another division would give other shares.", "caution": "Some of these results are doubtful; see the notes after them.", "zero_of_the_shifts": "The blank only adds HfO₂ to HfO₂, which should shift nothing, yet its vacuum step lies 0.41 ± 0.05 V from that of the stack with no layer, for an unknown cause. So the zero of these shifts is unsure by about that much, and those from the blank were mostly more negative than the measured ones. This layer's mean shift is negative from the blank and positive from the stack with no layer, so the calculation doesn't show which way it moves a threshold.", "threshold_shift_of_all_cells_V": {"mean": -0.297, "standard_error": 0.068, "cells": 128, "mean_from_the_stack_with_no_layer": 0.113}, "r2SCAN": {"vacuum_step_hafnia_less_silica_eV": -1.673, "slab_gap_eV": 3.573, "highest_filled_state_shares": {"Si": 0.01, "O": 0.95, "Hf": 0.0, "Dy": 0.02, "Zr": 0.01}, "lowest_empty_state_shares": {"Si": 0.0, "O": 0.44, "Hf": 0.55, "Dy": 0.01, "Zr": 0.0}, "threshold_shift_V": -0.125, "largest_force_left_eV_per_angstrom": 0.085, "dopants": {"Dy": {"effective_coordination_number": 5.81, "oxygen_bond_angstrom": 2.298, "share_of_its_oxygens_on_Si": 0.26, "share_of_its_oxygens_on_Hf": 0.62}, "Zr": {"effective_coordination_number": 5.13, "oxygen_bond_angstrom": 2.087, "share_of_its_oxygens_on_Si": 0.26, "share_of_its_oxygens_on_Hf": 0.56}}, "Si_O_Si_bridges": 44, "oxygens_on_one_Si": 8, "O_O_bonds": 0}, "structure_from_the_learned_potentials": {"cell_angstrom": [10.5, 10.5, 31.0], "elements": "Si O Si O O O O Si Si Si O Si Si O O O O O Si O O O Si Si O O Si O O Si Si O Si O O O O O Si O O Si O O O O O Si Si O O O O Si Si O O O O O O Si Si O O O O Si O Si O O O Hf Hf O Hf Hf O Hf Hf O O O O O O O O O Hf Hf Hf O O O O O O O Hf Hf Hf Hf O O O O Hf O O O Hf O O Hf O O O O O Hf O O O O O Hf O O O O Hf O Hf Hf Hf Hf O O O O O Hf Dy O O O O O O O O O O O Dy Dy Dy O Zr Zr Zr O O O Zr O O Dy O Zr O O O Zr Dy", "tags": "111110010000110110011101010101100001001110000101001011000001110010111011222111211211211111222111121211121212111112122212112122121112111112111221111111111111111111111111111111111", "positions_angstrom": [[6.059, 6.257, 9.607], [0.424, 8.064, 13.782], [1.18, 3.491, 10.645], [3.458, 0.665, 12.049], [7.11, 0.841, 9.593], [4.228, 0.771, 6.106], [3.615, 0.023, 8.46], [0.635, 6.399, 10.218], [8.544, 1.323, 6.222], [1.654, 8.799, 6.726], [7.317, 7.693, 6.203], [6.32, 3.353, 6.258], [5.415, 3.619, 13.787], [7.041, 3.465, 10.262], [10.498, 6.438, 8.647], [4.832, 5.135, 9.859], [8.368, 4.222, 12.457], [3.289, 8.769, 6.557], [4.272, 9.977, 7.076], [7.038, 6.046, 10.886], [0.692, 0.333, 12.373], [9.108, 0.341, 16.954], [1.027, 1.058, 5.937], [6.305, 2.281, 9.392], [3.034, 5.487, 8.123], [4.86, 2.124, 10.21], [7.544, 6.204, 6.846], [10.277, 7.311, 11.267], [8.376, 9.32, 8.086], [3.93, 2.152, 11.532], [7.108, 4.533, 11.528], [3.107, 3.1, 7.232], [0.102, 6.146, 7.067], [7.594, 2.522, 5.673], [7.888, 10.376, 5.806], [10.491, 2.48, 11.046], [9.104, 5.886, 6.539], [1.35, 9.315, 8.268], [2.102, 10.331, 11.644], [9.703, 0.094, 10.077], [0.576, 4.946, 10.955], [2.081, 4.222, 7.767], [1.308, 1.248, 7.543], [0.946, 4.78, 6.76], [2.177, 1.953, 5.159], [1.803, 0.582, 10.193], [8.712, 1.345, 7.866], [8.202, 10.228, 13.237], [7.343, 9.203, 6.806], [6.665, 4.953, 6.265], [4.382, 4.106, 14.93], [1.139, 9.95, 5.679], [9.14, 10.302, 14.54], [3.63, 6.22, 9.426], [8.544, 0.18, 8.99], [5.803, 9.532, 7.198], [6.145, 2.661, 7.736], [0.892, 7.412, 6.418], [7.179, 6.339, 8.424], [4.726, 2.367, 12.977], [1.425, 3.524, 9.059], [10.019, 0.995, 11.413], [2.012, 0.276, 8.654], [4.918, 3.121, 5.421], [9.313, 2.504, 15.028], [10.025, 1.533, 5.577], [2.439, 8.817, 11.781], [9.67, 7.626, 12.776], [2.609, 3.102, 11.382], [3.613, 2.255, 5.932], [4.836, 7.383, 9.32], [6.795, 0.225, 13.906], [2.098, 9.722, 23.992], [9.104, 8.051, 25.122], [0.365, 5.614, 23.514], [0.398, 6.606, 21.588], [9.164, 2.752, 22.996], [8.238, 9.235, 17.726], [9.114, 4.625, 24.02], [3.996, 4.153, 20.086], [7.424, 0.289, 20.896], [7.355, 6.806, 25.25], [5.748, 3.46, 20.835], [7.24, 1.247, 22.717], [5.602, 1.658, 24.696], [5.39, 0.762, 20.378], [9.379, 10.232, 20.807], [6.361, 9.979, 16.698], [6.859, 2.177, 17.234], [3.611, 0.217, 18.668], [3.845, 0.323, 24.529], [7.346, 0.322, 24.541], [5.602, 8.059, 25.116], [1.493, 0.675, 17.21], [3.79, 3.669, 22.396], [2.628, 5.678, 13.271], [0.3, 1.26, 22.655], [3.857, 9.245, 25.832], [1.426, 10.126, 19.926], [9.105, 1.655, 24.712], [0.605, 4.558, 18.838], [5.546, 0.932, 18.13], [3.468, 0.205, 20.717], [3.865, 5.617, 23.512], [3.934, 6.034, 21.569], [2.104, 1.659, 24.694], [7.359, 6.014, 21.42], [2.093, 7.152, 23.316], [3.146, 6.361, 17.58], [3.927, 1.111, 22.667], [10.34, 5.833, 17.408], [3.614, 8.676, 20.984], [2.062, 2.715, 22.928], [5.615, 4.631, 24.009], [3.694, 8.395, 17.344], [0.344, 0.321, 24.539], [5.595, 7.151, 23.31], [3.854, 6.804, 25.253], [6.729, 3.181, 14.662], [0.35, 9.241, 25.841], [2.206, 1.92, 20.965], [7.664, 4.189, 20.432], [7.344, 9.244, 25.841], [9.08, 7.914, 19.046], [2.114, 4.629, 24.011], [0.355, 6.8, 25.259], [7.421, 3.718, 22.593], [7.37, 5.615, 23.512], [0.354, 3.753, 22.436], [4.352, 2.912, 18.492], [4.389, 5.839, 19.167], [5.603, 9.724, 23.98], [8.348, 6.202, 17.937], [0.746, 8.748, 16.598], [1.988, 9.39, 18.042], [0.269, 1.238, 20.443], [5.585, 2.766, 22.923], [2.101, 8.054, 25.121], [4.863, 6.149, 16.556], [7.095, 8.91, 21.35], [2.027, 4.94, 20.224], [9.107, 7.148, 23.314], [9.098, 9.718, 23.995], [2.234, 7.0, 20.951], [2.715, 7.866, 13.699], [4.783, 8.546, 14.574], [1.979, 2.556, 15.32], [7.277, 0.088, 18.943], [5.82, 4.569, 12.555], [2.267, 6.696, 10.17], [6.957, 4.813, 18.683], [1.918, 7.402, 18.987], [0.481, 2.609, 18.942], [8.641, 0.952, 12.235], [6.723, 7.645, 18.056], [7.882, 5.134, 16.163], [0.65, 0.385, 15.187], [9.16, 7.984, 21.196], [5.575, 7.432, 20.907], [9.028, 6.522, 13.788], [2.721, 2.218, 17.115], [5.442, 8.092, 16.402], [10.436, 7.046, 15.617], [4.374, 1.322, 16.339], [8.67, 7.721, 16.384], [8.818, 2.386, 20.867], [7.901, 1.275, 15.638], [2.489, 10.038, 14.458], [2.14, 6.565, 15.756], [5.972, 4.138, 16.736], [2.299, 4.419, 17.462], [8.789, 4.394, 14.42], [8.532, 8.802, 12.521], [9.317, 5.072, 19.626], [0.199, 4.963, 14.88], [2.223, 4.681, 14.806], [4.473, 0.278, 14.344]]}, "structure_after_r2SCAN": {"cell_angstrom": [10.5, 10.5, 31.0], "elements": "Si O Si O O O O Si Si Si O Si Si O O O O O Si O O O Si Si O O Si O O Si Si O Si O O O O O Si O O Si O O O O O Si Si O O O O Si Si O O O O O O Si Si O O O O Si O Si O O O Hf Hf O Hf Hf O Hf Hf O O O O O O O O O Hf Hf Hf O O O O O O O Hf Hf Hf Hf O O O O Hf O O O Hf O O Hf O O O O O Hf O O O O O Hf O O O O Hf O Hf Hf Hf Hf O O O O O Hf Dy O O O O O O O O O O O Dy Dy Dy O Zr Zr Zr O O O Zr O O Dy O Zr O O O Zr Dy", "tags": "111110010000110110011101010101100001001110000101001011000001110010111011222111211211211111222111121211121212111112122212112122121112111112111221111111111111111111111111111111111", "positions_angstrom": [[6.046, 6.32, 9.584], [0.483, 8.177, 13.59], [1.206, 3.567, 10.631], [3.487, 0.76, 12.001], [7.127, 0.866, 9.609], [4.228, 0.771, 6.106], [3.615, 0.023, 8.46], [0.662, 6.455, 10.177], [8.544, 1.323, 6.222], [1.654, 8.799, 6.726], [7.317, 7.693, 6.203], [6.32, 3.353, 6.258], [5.465, 3.704, 13.708], [7.041, 3.539, 10.205], [10.498, 6.438, 8.647], [4.823, 5.206, 9.875], [8.439, 4.327, 12.313], [3.289, 8.769, 6.557], [4.272, 9.977, 7.076], [7.033, 6.156, 10.858], [0.726, 0.395, 12.35], [9.313, 0.575, 16.783], [1.027, 1.058, 5.937], [6.332, 2.31, 9.373], [3.034, 5.487, 8.123], [4.872, 2.168, 10.148], [7.544, 6.204, 6.846], [10.267, 7.397, 11.144], [8.376, 9.32, 8.086], [3.956, 2.241, 11.464], [7.136, 4.626, 11.451], [3.107, 3.1, 7.232], [0.102, 6.146, 7.067], [7.594, 2.522, 5.673], [7.888, 10.376, 5.806], [10.531, 2.557, 11.048], [9.104, 5.886, 6.539], [1.35, 9.315, 8.268], [2.14, 10.406, 11.614], [9.74, 0.14, 10.043], [0.639, 5.028, 10.964], [2.081, 4.222, 7.767], [1.308, 1.248, 7.543], [0.946, 4.78, 6.76], [2.177, 1.953, 5.159], [1.807, 0.657, 10.174], [8.712, 1.345, 7.866], [8.216, 10.32, 13.115], [7.343, 9.203, 6.806], [6.665, 4.953, 6.265], [4.439, 4.184, 14.856], [1.139, 9.95, 5.679], [9.14, 10.363, 14.434], [3.632, 6.272, 9.389], [8.544, 0.18, 8.99], [5.803, 9.532, 7.198], [6.145, 2.661, 7.736], [0.892, 7.412, 6.418], [7.179, 6.339, 8.424], [4.784, 2.469, 12.877], [1.402, 3.545, 9.047], [10.069, 1.062, 11.36], [2.012, 0.276, 8.654], [4.918, 3.121, 5.421], [9.416, 2.626, 14.811], [10.025, 1.533, 5.577], [2.502, 8.897, 11.65], [9.695, 7.748, 12.636], [2.643, 3.188, 11.341], [3.613, 2.255, 5.932], [4.834, 7.435, 9.251], [6.814, 0.342, 13.738], [2.357, 9.898, 23.655], [9.363, 8.226, 24.785], [0.624, 5.79, 23.177], [0.667, 6.765, 21.25], [9.424, 2.92, 22.667], [8.518, 9.415, 17.49], [9.372, 4.8, 23.682], [4.185, 4.256, 19.828], [7.613, 0.375, 20.606], [7.614, 6.982, 24.913], [5.975, 3.538, 20.528], [7.496, 1.414, 22.383], [5.861, 1.834, 24.359], [5.591, 0.876, 20.078], [9.592, 10.4, 20.458], [6.594, 10.114, 16.457], [7.018, 2.326, 17.094], [3.806, 0.316, 18.399], [4.104, 0.499, 24.192], [7.605, 0.498, 24.204], [5.86, 8.235, 24.778], [1.7, 0.781, 16.944], [4.037, 3.829, 22.084], [2.789, 5.741, 13.096], [0.555, 1.409, 22.314], [4.116, 9.421, 25.495], [1.638, 10.246, 19.644], [9.364, 1.83, 24.375], [0.811, 4.729, 18.496], [5.721, 1.022, 17.883], [3.68, 0.305, 20.428], [4.124, 5.793, 23.175], [4.22, 6.166, 21.205], [2.363, 1.834, 24.357], [7.626, 6.158, 21.085], [2.352, 7.328, 22.978], [3.374, 6.535, 17.214], [4.162, 1.266, 22.334], [10.447, 6.017, 17.125], [3.877, 8.778, 20.579], [2.311, 2.876, 22.597], [5.874, 4.807, 23.672], [3.925, 8.546, 17.007], [0.603, 0.496, 24.202], [5.854, 7.327, 22.973], [4.113, 6.98, 24.916], [6.792, 3.259, 14.55], [0.609, 9.416, 25.504], [2.444, 2.083, 20.635], [7.882, 4.301, 20.152], [7.603, 9.419, 25.504], [9.318, 8.033, 18.756], [2.373, 4.804, 23.674], [0.614, 6.976, 24.922], [7.673, 3.88, 22.278], [7.629, 5.791, 23.175], [0.614, 3.914, 22.124], [4.482, 3.056, 18.207], [4.532, 5.903, 18.794], [5.862, 9.899, 23.643], [8.456, 6.342, 17.728], [0.724, 8.915, 16.436], [2.197, 9.511, 17.757], [0.498, 1.408, 20.109], [5.839, 2.938, 22.6], [2.36, 8.23, 24.784], [5.11, 6.326, 16.23], [7.332, 9.011, 21.02], [2.232, 5.052, 19.893], [9.366, 7.323, 22.977], [9.357, 9.894, 23.658], [2.516, 7.12, 20.596], [2.861, 7.926, 13.544], [4.942, 8.654, 14.354], [2.078, 2.645, 15.029], [7.466, 0.186, 18.669], [5.883, 4.687, 12.515], [2.279, 6.784, 10.113], [7.064, 5.005, 18.49], [2.136, 7.513, 18.637], [0.772, 2.776, 18.596], [8.686, 1.063, 12.163], [6.818, 7.812, 18.092], [7.993, 5.228, 16.0], [0.715, 0.473, 14.99], [9.428, 8.176, 20.891], [5.892, 7.515, 20.257], [9.037, 6.668, 13.659], [2.871, 2.363, 16.817], [5.759, 8.224, 16.092], [10.494, 7.212, 15.417], [4.539, 1.434, 16.092], [8.58, 7.848, 16.153], [9.116, 2.562, 20.561], [8.0, 1.434, 15.464], [2.565, 10.061, 14.318], [2.212, 6.759, 15.499], [6.065, 4.258, 16.599], [2.436, 4.591, 17.049], [8.877, 4.52, 14.258], [8.552, 8.915, 12.372], [9.504, 5.145, 19.282], [0.277, 5.118, 14.647], [2.275, 4.775, 14.62], [4.542, 0.373, 14.15]]}, "notes_on_the_results": {"known_limit": "Where our DFT code holds a lanthanide's 4f shell in the core, it uses pslibrary's PAW files with an added f projector. That projector was set by agreement with VASP, so a repeat in VASP isn't wholly independent. "}, "run_times": ["melt and quench of 2 cells with the learned potential PET-MAD, 64 runs (177 atoms): 2,281 to 5,021 s each on 4 vCPUs (AMD EPYC, Intel Xeon).", "r²SCAN relaxation in our DFT code, 128 runs (177 atoms): 111 to 1,542 s each on 16 vCPUs (AMD EPYC, Intel Xeon).", "HSE06 single point in our DFT code, 4 runs (177 atoms): 526 to 774 s each on 16 vCPUs (AMD EPYC)."]}